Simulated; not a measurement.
{"formula": "La2Ag2Al3", "space_group": "Cmcm", "property": "magnetic ground state among collinear orders", "method": {"name": "r²SCAN", "program": "dft", "known_error": "On metals with no moment on V to Ni or in an f shell in our tests, it told rightly whether a magnet has a net moment or is an antiferromagnet in 4 of 7, gave moments to 7 of 18 that have no magnetic order, and made weak magnets' moments several times too large. Its competing phases and elements may have used any of our builds. Put on one zero, their energies agreed within 0.13 meV per atom in nine of ten, but about one magnetic run in fifty ended in another state."}, "notes": ["The moments are spins alone, and a site's is that within a sphere whose radius is about 0.4 of its atom's shortest bond.", "A label such as La1 counts that element's sites, in the structure's order.", "The polarisation is averaged over about 0.1 eV."], "caution": "Some of these results are doubtful; see the notes after them.", "structure": {"cell": {"a": 4.555, "b": 19.44, "c": 7.475}, "sites": [["La", "4c", 0, 0.0568, 0.25], ["La", "4c", 0, 0.8418, 0.25], ["Ag", "8f", 0, 0.311, 0.5566], ["Al", "4c", 0, 0.2247, 0.25], ["Al", "8f", 0, 0.4414, 0.0767]], "relaxed_in": "r²SCAN", "starting_structure": "a calculated one from the Alexandria database"}, "values": {"magnetic_order": "ferromagnetic", "kind_of_order_is_decided_in_this_method": false, "net_moment_μB_per_formula_unit": 0.42, "magnetisation_T": 0.03, "site_moments_μB": {"La1": 0.06, "La2": 0.04, "Al1": 0.06}, "spin_polarisation_at_fermi_level_percent": 20, "list_of_orders": [{"order": "parallel spins", "energy_meV_per_magnetic_atom": 0}, {"order": "no moments", "energy_meV_per_magnetic_atom": 2.7}]}, "ground_state": {"method": "r²SCAN", "program": "dft", "energy_above_hull_meV_per_atom": 81}, "notes_on_the_results": {"notes": ["By their coarse meshes of k-points, the list's energies can be several meV off.", "The magnetic order is undecided, since the lowest states are too close to rank with confidence. One of them has no moments, and the values are for another. DFT often gives a metal weak moments that the real one lacks, so this one's may not be real.", "This is the lowest state found from seven collinear starts. The list's distances and energies, per La, are from rougher runs with fewer k-points, on the structure relaxed from parallel spins. With the full k-points, and relaxed only where that promised a gain, the best other state lies 1.8 meV per La higher. Most of the moment lies outside the spheres of the atoms that count as magnetic, so these energies aren't couplings between those atoms' spins."]}}